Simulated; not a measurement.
{"formula": "MgIrCuSn", "space_group": "F-43m", "property": "Mössbauer parameters", "of": {"nucleus": "119Sn"}, "method": {"name": "r²SCAN", "program": "dft", "known_error": "In our tests its isomer shifts missed 27 measured ones by 0.12 mm/s on average, and its splittings were typically a quarter off, and too large for tin(II)."}, "notes": ["The parameters are for atoms at rest. Velocities are for the γ ray of 23.87 keV.", "The isomer shift is against CaSnO₃ or SnO₂, from the density at the nucleus by a straight line that is fitted to the measured shifts of 27 sites. How well it ranks similar crystals hasn't been tested.", "The values leave out spin–orbit coupling."], "structure": {"cell": {"a": 6.326}, "sites": [["Mg", "4a", 0, 0, 0], ["Ir", "4c", 0.25, 0.25, 0.25], ["Cu", "4d", 0.75, 0.75, 0.75], ["Sn", "4b", 0.5, 0.5, 0.5]], "relaxed_in": "r²SCAN", "starting_structure": "a calculated one from the Open Quantum Materials Database"}, "values": {"sites": {"Sn": {"isomer_shift_mm_per_s": 1.21, "quadrupole_splitting_mm_per_s": 0}}}, "ground_state": {"method": "r²SCAN", "program": "dft", "energy_above_hull_meV_per_atom": 106, "magnetic_order": "none"}, "notes_on_the_results": {"notes": ["By Löwdin's projections, Sn's valence shell holds 1.44 s and 3.36 p electrons. These counts move charge from anions to cations, so they compare only between sites with like neighbours, and to about 0.03 electron. In a few test crystals an s electron was worth about +3.6 mm/s of shift, and a p electron −0.4."]}, "run_times": {"this_property": ["r²SCAN single point with electric field gradients, 2 runs (4 atoms): 49 s (18×18×18 k-mesh) and 92 s (25×25×25 k-mesh) on 4 vCPUs (Intel Xeon).", "r²SCAN single point (4 atoms, 15×15×15 k-mesh): 19 s on 4 vCPUs (Intel Xeon).", "Together these used 11 vCPU-minutes."]}}